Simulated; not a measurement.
{"formula": "Ti4Ni2C", "space_group": "Fd-3m", "property": "plasma frequency and Fermi velocity", "method": {"name": "r²SCAN", "program": "The DFT code and BoltzTraP2 26.3.1", "known_error": "In our tests on 28 metals, its plasma frequencies missed the measured ones by 13% in the median and were mostly too high, most of all in the magnets Fe and FeSn, at 1.7 and 2.6 times the measured."}, "notes": ["BoltzTraP2 interpolated the bands from 145 irreducible k-points. The sums over the Fermi surface are at 300 K, without spin–orbit coupling. The plasma frequency is Drude's, unscreened. All electrons are taken to have one mean free path λ, which isn't calculated. Correlations that make electrons heavier are left out."], "values": {"plasma_frequency_eV": 1.64, "rms_fermi_velocity_1e5_m_per_s": 1.18, "resistivity_times_mean_free_path_1e-16_ohm_m2": 24.9}, "structure": {"origin_choice": 2, "cell": {"a": 11.352}, "sites": [["Ti", "16c", 0, 0, 0], ["Ti", "48f", 0.4403, 0.125, 0.125], ["Ni", "32e", 0.2093, 0.2093, 0.2093], ["C", "16d", 0.5, 0.5, 0.5]], "relaxed_in": "r²SCAN", "starting_structure": "a calculated one from the Alexandria database"}, "ground_state": {"method": "r²SCAN", "program": "dft", "energy_above_hull_meV_per_atom": 0, "magnetic_order": "none"}, "notes_on_the_results": {"notes": ["On their own k-mesh, these sums have 0.96 states per eV and atom at the Fermi level."]}, "run_times": {"this_property": ["r²SCAN single point with band energies, 7 runs (28 atoms, 5×5×5 k-mesh): from 7 s (bands at 16 k-points) to 91 s (bands at 320 k-points) on 16 vCPUs, summing to 4.6 min.", "BoltzTraP2, band interpolation and Boltzmann transport, 4 runs (28 atoms, 16 bands): from 3 s (16 irreducible k-points) to 4 s (145 irreducible k-points) on 4 vCPUs (AMD EPYC), summing to 14 s.", "Together these used 75 vCPU-minutes."]}}